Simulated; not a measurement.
{"formula": "LaCuOSe", "space_group": "P4/nmm", "property": "surface energy and band edges", "of": {"face": "(0 0 1)", "termination": "half a plane of Cu, with Se at 1.47 Å beneath it as cut"}, "method": {"name": "r²SCAN on a slab, with HSE06 for the band edges that are marked so", "program": "dft", "known_error": "In our tests on ten faces, ionisation energies were on average 0.4 eV off in HSE06 and 0.8 in r²SCAN, and up to 1.1 and 1.7 too low (MgO), and seven faces' affinities 0.3 and 0.4 eV off on average, and up to 0.9 and 1.2; the surface energy is untested."}, "notes": ["The band edges are the crystal's own, and leave out the face's states in the gap.", "The cut leaves half of one plane on each side, and a face that ends in a whole plane can have very different values.", "The cut breaks 24.3 Cu–Se (2.51 Å) bonds per nm², besides 12.1 Cu–Cu (2.87 Å) contacts, for the two new faces together.", "The slab is bare and stoichiometric. A learned potential (PET-OMat) chose its cut and starting positions, from which r²SCAN relaxed it, with its middle held. A reconstruction may have been missed.", "The remaining notes are on the crystal's structure and ground state.", "r²SCAN puts Cu's and Ag's filled d levels too high, so such a compound's gap is typically 0.6 to 1.1 eV too narrow, and can close."], "structure": {"origin_choice": 2, "cell": {"a": 4.057, "c": 8.815}, "sites": [["La", "2c", 0.25, 0.25, 0.3596], ["Cu", "2a", 0.75, 0.25, 0], ["O", "2b", 0.75, 0.25, 0.5], ["Se", "2c", 0.25, 0.25, 0.8331]], "relaxed_in": "r²SCAN", "starting_structure": "a measured one from the Crystallography Open Database", "slab": {"atoms": 48, "thickness_A": 26.4, "surface_cell": {"a": 5.74, "b": 5.74, "gamma": 90.0}}}, "values": {"surface_energy_J_per_m2": 0.73, "ionisation_energy_eV": 5.14, "electron_affinity_eV": 3.3, "ionisation_energy_hse06_eV": 5.62, "electron_affinity_hse06_eV": 2.9, "gap_at_face_eV": 1.66, "empty_surface_states_below_conduction_bottom_eV": 0.18, "tensile_surface_stress_averaged_over_directions_N_per_m": -0.9, "outer_atoms_move_out_from_slab_middle_A": {"Cu": -0.71}}, "ground_state": {"method": "r²SCAN", "program": "dft", "energy_above_hull_meV_per_atom": 0, "magnetic_order": "none"}, "run_times": {"this_property": ["The learned potential PET-OMat, first guess at the structure, which DFT may not use (8 atoms): 11 s on 4 vCPUs (Intel Xeon).", "The learned potential PET-OMat, screening and relaxations of candidate slabs, 3 runs (at most 128 atoms): from 40 s (1 face) to 2.3 min (12 faces) on 16 vCPUs, summing to 3.7 min.", "r²SCAN relaxation in a fixed cell, 6 runs (cell with vacuum): from 19 s (32 atoms, 9 k-points, 5 steps) to 40 s (48 atoms, 8 k-points, 5 steps) on 16 vCPUs (AMD EPYC), summing to 2.7 min.", "r²SCAN single point, 9 runs: from 8 s (8 atoms, 90 k-points) to 65 s (32 atoms, 16 k-points, cell with vacuum) on 4 vCPUs (AMD EPYC), summing to 4.6 min.", "r²SCAN single point, 3 runs (cell with vacuum): from 21 s (40 atoms, 15 k-points) to 34 s (48 atoms, 16 k-points) on 16 vCPUs (AMD EPYC), summing to 88 s.", "r²SCAN single point with band energies, 3 runs (cell with vacuum): from 51 s (40 atoms, 15 k-points, bands at 26 k-points) to 92 s (48 atoms, 16 k-points, bands at 28 k-points) on 16 vCPUs (AMD EPYC), summing to 3.5 min.", "r²SCAN single point with band energies, 2 runs (8 atoms, bands at 1 k-point): 7 s (64 k-points) and 7 s (75 k-points) on 4 vCPUs (AMD EPYC).", "HSE06 single point with band energies (8 atoms, 64 k-points, bands at 2 k-points): 21 s on 16 vCPUs (Intel Xeon).", "HSE06 single point, 3 runs (cell with vacuum): from 5.5 min (24 atoms, 6 k-points) to 14 min (32 atoms, 6 k-points) on 16 vCPUs (AMD EPYC), summing to 30 min.", "Together these used 12 vCPU-hours.", "These runs were for 3 cuts of its faces together."]}}